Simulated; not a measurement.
{"formula": "MgB12C2", "space_group": "Imma", "property": "point defect", "of": {"defect": "P on C's site"}, "method": {"name": "r²SCAN supercell at one k-point, searched from several starting structures in PBEsol, corrected for its size, and set against HSE06's band edges", "program": "VASP 6.6.1, with our DFT code for the band edges and the permittivity, and pydefect 0.10.1 for the correction"}, "notes": ["Charges from +1 to −1 were calculated, in a supercell of 120 atoms whose images lie 9.7 Å apart. There, at one mean-value k-point, away from Γ, VASP relaxed ten defect structures with PBEsol, and then, with r²SCAN, the best at each charge that the defect held. A relaxation stops, often at its first step in the second functional, once it is predicted to gain under 4 meV more in the first or 8 meV in the second, and that gain is counted. One that runs out of steps may have up to 50 meV left. The size correction (after Kumagai and Oba) uses a static permittivity of 10.1 to 14.4 by axis.", "The remaining notes are on the crystal's structure and ground state.", "The gap in r²SCAN is typically 20 to 30% too narrow, by our tests."], "caution": "Some of these results are doubtful; see the notes after them.", "values": {"host_band_gap_eV": 2.94, "stable_charges": [1, 0], "transition_levels": [{"charges": "+1/0", "above_valence_band_eV": 2.89, "below_conduction_band_eV": 0.05, "kind": "shallow donor"}], "formation_energy_with_fermi_level_at_valence_band_top_eV": {"+1": -0.65, "0": 2.25}, "formation_energy_with_fermi_level_in_mid_gap_eV": 0.82, "growth_for_these_energies": {"favours_the_defect": "most", "chemical_potentials_from_elements_at_0_K_eV": {"P": -1.5, "C": -0.49}, "in_equilibrium_with": ["solid MgB₇ from the Materials Project", "solid B₆P from the Materials Project", "solid Mg₃P₂ from the Materials Project"]}}, "structure": {"cell": {"a": 5.603, "b": 9.802, "c": 7.916}, "sites": [["Mg", "4e", 0, 0.25, 0.1379], ["B", "8h", 0, 0.0936, 0.6814], ["B", "8h", 0, 0.1671, 0.4794], ["B", "16j", 0.1615, 0.0641, 0.3396], ["B", "16j", 0.2396, 0.085, 0.948], ["C", "8h", 0, 0.1619, 0.871]], "relaxed_in": "r²SCAN", "starting_structure": "a calculated one from the Materials Project"}, "ground_state": {"method": "r²SCAN", "program": "our DFT code", "energy_above_hull_meV_per_atom": 0, "magnetic_order": "none"}, "notes_on_the_results": {"notes": ["Aligned by the mean electrostatic potential, HSE06's valence-band top lies 0.50 eV below r²SCAN's, and its conduction-band bottom 0.03 eV above r²SCAN's, whose gap is 2.40 eV with the supercell's settings. Unless it is said below, a deep level stays put while those edges move, so its depth changes by that edge's shift.", "The level (+1/0) is shallow: no deeper state of its electron was found by a search that began in PBEsol, and a hydrogen-like model with a calculated band mass of 0.46 free-electron masses binds it by roughly 0.047 eV.", "At a charge of +1, it has 1 C at 1.79 Å and 3 B at 1.83 to 1.87 Å, where C had 3 B at 1.65 Å and 1 C at 1.73 Å.", "At a charge of −1 the extra electrons spread widely from each of the search's usual starting structures that settled in PBEsol, whose conduction band lies too low. So four distorted starting structures were relaxed again at a k-point where that band lies 0.28 eV higher. None gave a settled structure with those electrons localised in the gap. A DX centre isn't ruled out.", "With the Fermi level less than 0.65 eV above the valence-band top its energy is below zero, so it would form until it had pushed the Fermi level back.", "Only the nearest neighbours are listed, so longer bonds may be left out. HSE06 often makes so wide a gap too narrow, by a few tenths of an eV or, in the widest, by over 2 eV, so levels may lie further from one edge or both than is given, and one just inside the true gap may be missed. The edges' error also passes into the formation energies of charged states, and of those with a shallow or localised carrier."], "on_the_method": {"known_error": "Twenty donors' levels were 0.15 eV from measured ones on average, but the seven deeper than 0.1 eV were 0.4 off and the worst 1.4; formation energies were 0.5 eV off for Schottky and Frenkel pairs, nearly all in halides, and a like calculation of neutral oxygen vacancies was 0.8 eV off."}}, "run_times": {"this_property": ["Our DFT code, r²SCAN single point (30 atoms, 45 k-points): 6 s on 4 vCPUs (AMD EPYC).", "Our DFT code, HSE06 single point with band energies (30 atoms, 45 k-points, bands at 8 k-points): 70 s on 16 vCPUs (AMD EPYC).", "Our DFT code, r²SCAN single point with band energies (30 atoms, 75 k-points, bands at 4 k-points): 7 s on 4 vCPUs (AMD EPYC).", "Our DFT code, r²SCAN DFPT Γ-point phonons, permittivity and Born charges with their ground state (30 atoms, 75 k-points, further k-points of its own for the field's response): 52 s on 16 vCPUs (AMD EPYC).", "pydefect, finite-size charge corrections, 9 runs: 2 to 4 s each on 4 vCPUs, summing to 23 s.", "Its runs, timed or not, include those on the perfect crystal, and any on an element, but not those behind its hull of competing phases."]}}